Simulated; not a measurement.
{"guest": "Br", "face": "NiSi(010)", "about": "Br in place of Ni, from the face inwards. That bears on whether it gathers at the face of a growing film of NiSi, or is buried in it. The face was cut from the crystal with a = 5.16, b = 3.36, c = 5.60 Å, with Ni and Si outermost.", "method": "Plane-wave PAW DFT in VASP 6.6.1, with its usual datasets at 450 eV. rev-vdW-DF2 made the structures, from the proposals of the learned potential PET-MAD. RPBE, BEEF-vdW and r²SCAN+rVV10 are single points on those, with all lengths scaled to each one's own lattice. The face is an ideal one, in a small cell with no other defect, and energies are electronic unless they say otherwise. The slab is Ni28Si28, 10.0 Å thick with its lowest 16 atoms held, in a cell of 0.58 nm² by 23.6 Å. Its k-mesh is 3×3 for structures and 5×5 for energies, which are extrapolated from a Gaussian smearing of 0.2 eV, and have a dipole correction. The slab's runs have no spin, and each state was tested for a magnet from one start in rev-vdW-DF2. Against rev-vdW-DF2's, lengths are +1.0% in RPBE, +0.5% in BEEF-vdW, -0.8% in r²SCAN+rVV10. The guest is counted from HBr less ½ H2, in the gas, and the atom that it replaces from ferromagnetic solid Ni, which needn't be in equilibrium with this compound.", "search": "One Ni atom was replaced in each of 4 of its planes. At each site, PET-MAD relaxed 32 starts up to 1.5 Å off the site, and DFT the lowest one or two that stayed within 2.4 Å of it and left the other atoms on theirs. Any structure in which whole planes of the film had slid was set aside, even if lower, since these values are for the unfaulted film. The guest may be lower between the atoms, on top of the face, or where a neighbour has filled the site, none of which is sought here, and nor is any barrier.", "known_errors": ["Our check against measurements, mostly quoted ones, had only lone atoms in pure metals, with no halogen and only two on a lattice site. It added the interstitials' zero-point energies. For the deepest H's energy against the enthalpy of solution in the bulk, in 14 cases (H), rev-vdW-DF2 was off by a mean 0.11 eV (24% of their mean size), and by 21% in the changes between them, which met our mark. The first figure is 42% in RPBE, 52% in BEEF-vdW and 23% in r²SCAN+rVV10. For the face's state against the deepest, beside the enthalpy of segregation, in 15 cases (C, S, Si and H), rev-vdW-DF2 was off by a mean 0.29 eV (23% of their mean size), and by 56% in the changes between them, which missed our mark. The first figure is 25% in RPBE, 25% in BEEF-vdW and 30% in r²SCAN+rVV10. Those on a lattice site were off by 0.70 eV (50%) and 0.75 eV (79%), against measurements that we had marked beforehand as weak.", "In random samples, the differences between a case's states and tops moved by a mean 0.01 eV (1% of their mean size) and at most 0.10 eV, in 174 cases, with two more k-points each way in rev-vdW-DF2. Lone atoms' formation energies then moved by a mean 0.01 eV (1% of their mean size) and at most 0.14 eV, in 171 cases. The Bader charges' grid wasn't tested.", "Our DFT code, a second code with its own datasets, differed on the energies between states and tops by a mean 0.02 eV (1% of their mean size) and at most 0.14 eV, in 122 cases, and in r²SCAN+rVV10 by a mean 0.02 eV (1% of their mean size) and at most 0.15 eV, in 122 cases. It didn't repeat the formation energies.", "On lattice sites, a larger slab moved those differences in rev-vdW-DF2 by a mean 0.11 eV (13% of their mean size) and at most 0.53 eV, in 18 cases, and the formation energies by a mean 0.09 eV (5% of their mean size) and at most 0.59 eV, in 20 cases.", "Between the atoms, a larger slab moved those differences in rev-vdW-DF2 by a mean 0.08 eV (4% of their mean size) and at most 0.37 eV, in 9 cases, and the formation energies by a mean 0.05 eV (4% of their mean size) and at most 0.20 eV, in 9 cases.", "With three times the starts, on the same potential, 1 of 119 states and 1 of 15 tops were new or over 0.05 eV lower."], "sites": [{"site_under_the_outermost_atoms_Å": 0.1, "outcome": "No minimum was found with the guest on that site. DFT's starts ended 3 with the guest over 2.4 Å from the site."}, {"site_under_the_outermost_atoms_Å": 1.6, "outcome": "No minimum was found with the guest on that site. DFT's starts ended 2 with one of the film's atoms moved by over 1.5 Å."}, {"site_under_the_outermost_atoms_Å": 3.3, "the_guest_lies": "in the site", "formation_energy_eV": {"rev-vdW-DF2": 5.12, "RPBE": 5.64, "BEEF-vdW": 5.4, "r²SCAN+rVV10": 5.67, "range": "0.55 eV, 10% of their mean size", "signs": "agree"}, "energy_over_that_at_5.0_Å_eV": {"rev-vdW-DF2": -0.31, "RPBE": -0.31, "BEEF-vdW": -0.3, "r²SCAN+rVV10": -0.34, "range": "0.04 eV, 13% of their mean size", "signs": "agree"}, "in_rev-vdW-DF2": {"move_off_the_site_Å": 0.7, "height_over_the_clean_face's_outermost_atoms_Å": -3.06, "nearest_neighbours_Å": {"Ni": [2.29], "Si": [2.47, 2.56, 2.7]}, "bader_charge_e": -0.57, "largest_move_of_a_film_atom_Å": 0.92, "it_and_its_neighbours_Å": "Br 0.00 0.00 -3.06; Ni 0.99 2.06 -3.24; Si -0.66 1.17 -5.14; Si -0.76 1.26 -0.96; Si 2.48 -1.08 -3.14"}}, {"site_under_the_outermost_atoms_Å": 5.0, "the_guest_lies": "in the site", "formation_energy_eV": {"rev-vdW-DF2": 5.43, "RPBE": 5.95, "BEEF-vdW": 5.7, "r²SCAN+rVV10": 6.01, "range": "0.58 eV, 10% of their mean size", "signs": "agree"}, "in_rev-vdW-DF2": {"move_off_the_site_Å": 0.66, "height_over_the_clean_face's_outermost_atoms_Å": -4.82, "nearest_neighbours_Å": {"Ni": [2.3], "Si": [2.5, 2.51, 2.68]}, "bader_charge_e": -0.57, "largest_move_of_a_film_atom_Å": 0.99, "it_and_its_neighbours_Å": "Br 0.00 0.00 -4.82; Ni -0.93 -2.11 -4.83; Si 0.75 -1.24 -6.86; Si 0.76 -1.25 -2.78; Si -2.47 1.03 -4.81"}}], "doubts": ["Some of these results are doubtful; see the notes after them."], "notes_on_the_results": {"doubts": ["The state at 3.3 Å isn't the lowest that was found. A structure with one of the film's atoms moved by over 1.5 Å lies 0.86 eV lower, in rev-vdW-DF2 on the structures' mesh, and such structures weren't sought for themselves.", "The state at 5.0 Å isn't the lowest that was found. A structure with one of the film's atoms moved by over 1.5 Å lies 0.25 eV lower, in rev-vdW-DF2 on the structures' mesh, and such structures weren't sought for themselves."]}, "run_times": ["rev-vdW-DF2 single points on a crystal at several volumes in VASP, 2 runs (1 to 8 atoms): 356 to 1,259 s each on 16 vCPUs (AMD EPYC).", "RPBE single points on a crystal at several volumes in VASP, 2 runs (1 to 8 atoms): 41 to 200 s each on 16 vCPUs (AMD EPYC).", "BEEF-vdW single points on a crystal at several volumes in VASP, 2 runs (1 to 8 atoms): 380 to 592 s each on 16 vCPUs (AMD EPYC).", "r²SCAN+rVV10 single points on a crystal at several volumes in VASP, 2 runs (1 to 8 atoms): 106 to 719 s each on 16 vCPUs (AMD EPYC).", "a search with the learned potential PET-MAD, 5 runs (56 atoms): 50 to 153 s each on 16 vCPUs (AMD EPYC).", "rev-vdW-DF2 relaxation of a slab in VASP, with the learned potential PET-MAD choosing the steps, 11 runs (56 atoms): 355 to 1,871 s each on 16 vCPUs (AMD EPYC, Intel Xeon).", "rev-vdW-DF2 single point on a slab in VASP, with Bader's charges by critic2, 3 runs (56 atoms): 396 to 670 s each on 16 vCPUs (AMD EPYC, Intel Xeon).", "RPBE, BEEF-vdW and r²SCAN+rVV10 single points on a slab in VASP, 3 runs (56 atoms): 1,409 to 2,317 s each on 16 vCPUs (AMD EPYC, Intel Xeon).", "rev-vdW-DF2 test for spin in VASP, 3 runs (56 atoms): 1,201 to 1,442 s each on 16 vCPUs (AMD EPYC, Intel Xeon).", "rev-vdW-DF2 relaxation of a molecule, and its single points in four functionals, in VASP, 2 runs (2 atoms): 132 to 145 s each on 16 vCPUs (AMD EPYC)."]}